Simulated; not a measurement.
{"material": "ZrO2 with Ga on 12.5% of the cation sites and Ta on 12.5% of the cation sites, stress-free", "wanted": "its permittivity, stiffness and piezoelectric constants", "series": ["Fluorite oxides with 4 Ga on cation sites and 4 Ta on cation sites, in a cell of 32 formula units, stress-free: the host changes", "ZrO2 with 4 X on cation sites and 4 Ta on cation sites, in a cell of 32 formula units, stress-free: the element X changes", "ZrO2 with n Ga on cation sites and n Ta on cation sites, in a cell of 32 formula units, stress-free: the number n changes"], "method": "Plane-wave PAW DFT in our DFT code, at 0 K, in a neutral periodic cell of 32 formula units, Zr24Ga4Ta4O64, with a smooth cutoff centred at 570 eV (510 in HSE06). Structures were searched with the learned potential PET-MAD, and relaxed on the forces of r²SCAN+rVV10. The cations are in one fixed quasi-random arrangement. The search for the tetragonal phase leans against forms in which Hf and Zr lose their eighth bond, so such a form can lie lower. The cell's edges are relaxed and its angles held, but for the monoclinic one. Values in r²SCAN, PBEsol, LDA and HSE06 are each relaxed again in that functional, on its own lattice. Gaps are between the last filled and the first empty level on four k-points that include Γ, after a search for lower electronic states. Optical permittivities and Born charges are by perturbation theory, on k-points that our DFT code refines. The ions' harmonic response, the stiffness and the Berry phases are by finite differences on the k-point (¼, ¼, ¼), and in HSE06 on those four points.", "definitions": "Permittivities are relative and at fixed strain, stiffnesses are at fixed field, and piezoelectric constants are the proper ones. All are those of one domain, with no part from moving walls, hopping defects or a change of phase. Axes 1, 2 and 3 are x, y and z, which lie along or near each cell's a, b and c. In the polar phase a is the long axis, and c points along the polarisation as counted from the fluorite structure. The tetragonal phase has a cell like the fluorite's, and its fourfold axis is that of its largest shift, which is usually a. d33f is along c, with the plane across it clamped. A mean is a third of the trace. The effective polar frequency is that at which one vibration with all the Born charges' strength would give the ions' part of the permittivity. The shifts are means along axis 3, for a field or a strain along it, and linearity is tested only there. Coordinations are Hoppe's effective ones.", "known_errors": ["Mean errors of r²SCAN+rVV10 against measurements at room temperature, with marks that were set beforehand: monoclinic and polar fluorites' static permittivity, 17% on 4 values (mark 25%); bulk yttria-stabilised zirconia's static permittivity, 21% on 4 values (mark 20%) and 44% on 1 change with doping, which misses; doped tetragonal and cubic films' static permittivity, 41% on 6 values (mark 25%), which misses; yttria-stabilised zirconia's optical permittivity, 9% on 1 value (mark 10%).", "For HfO2 and its alloys alone, the sizes were off by these amounts: static permittivity −31 to +145% (8 values).", "For ZrO2 and its alloys alone, the sizes were off by these amounts: static permittivity −11 to +27% (6 values); optical permittivity +9% (1 value).", "Laboratories differ by up to about half on these permittivities. Stiffnesses, piezoelectric constants, strained films and uncompensated vacancies weren't checked against measurements.", "Against denser k-meshes, in one or two doped cells, the semilocal permittivities, stiffnesses and e33 moved by 0.2% at most, and the shears' e by under 2%, but the one k-point splits tetragonal HfO2's two equal principal values by up to 6%.", "In 16 polar cells VASP, along our DFT code's patterns of shifts, differed on average by 2.9% in the ions' part of ε33, 3.7% in e33 and 0.6% in C33.", "In 3 doped hafnias, the standard deviation between two or three quasi-random arrangements was 0 to 2% in the monoclinic phase's mean static permittivity, 1 to 5% in the polar one's, 18 to 39% in the tetragonal one's and 7 to 43% in e33.", "In 5 doped zirconias, the standard deviation between two or three quasi-random arrangements was 0 to 1% in the monoclinic phase's mean static permittivity, 1 to 10% in the polar one's, 2 to 7% in the tetragonal one's and 3 to 32% in e33."], "doubts": ["Some of these results are doubtful; see the notes after them."], "phases": {"polar orthorhombic (Pca2₁)": {"mean_static_permittivity": {"r²SCAN+rVV10": 33.2, "PBEsol": 30.2, "LDA": 27.0}, "static_permittivity_11_22_33": {"r²SCAN+rVV10": [20.4, 33.4, 45.8], "PBEsol": [21.8, 32.9, 36.0], "LDA": [21.0, 29.1, 30.9]}, "mean_optical_permittivity": {"r²SCAN+rVV10": 5.02, "PBEsol": 5.5, "LDA": 5.5}, "e33_C_per_m2": {"r²SCAN+rVV10": -3.92, "PBEsol": -2.3, "LDA": -2.13}, "e31_C_per_m2": {"r²SCAN+rVV10": -6.08, "PBEsol": -3.62, "LDA": -2.53}, "e32_C_per_m2": {"r²SCAN+rVV10": -5.16, "PBEsol": -2.93, "LDA": -2.42}, "e15_C_per_m2": {"r²SCAN+rVV10": -0.54, "PBEsol": -0.5, "LDA": -0.35}, "e24_C_per_m2": {"r²SCAN+rVV10": 0.72, "PBEsol": 0.95, "LDA": 1.03}, "d33_pm_per_V": {"r²SCAN+rVV10": -7.6, "PBEsol": -2.6, "LDA": -2.9}, "d31_pm_per_V": {"r²SCAN+rVV10": -37.9, "PBEsol": -12.7, "LDA": -5.6}, "d32_pm_per_V": {"r²SCAN+rVV10": -15.7, "PBEsol": -5.0, "LDA": -3.9}, "d15_pm_per_V": {"r²SCAN+rVV10": -10.6, "PBEsol": -9.0, "LDA": -5.0}, "d24_pm_per_V": {"r²SCAN+rVV10": 6.5, "PBEsol": 14.5, "LDA": 15.0}, "d33f_pm_per_V": {"r²SCAN+rVV10": -12.55, "PBEsol": -6.6, "LDA": -5.72}, "C11_C22_C33_GPa": {"r²SCAN+rVV10": [180, 293, 344], "PBEsol": [245, 330, 354], "LDA": [317, 357, 373]}, "C23_C13_C12_GPa": {"r²SCAN+rVV10": [83, 24, 26], "PBEsol": [115, 69, 83], "LDA": [127, 98, 119]}, "C44_C55_C66_GPa": {"r²SCAN+rVV10": [66, 54, 92], "PBEsol": [65, 57, 91], "LDA": [70, 70, 105]}, "Hill_bulk_and_shear_moduli_GPa": {"r²SCAN+rVV10": [108, 82], "PBEsol": [159, 83], "LDA": [192, 93]}, "gap_eV": {"r²SCAN+rVV10": 4.03, "PBEsol": 3.5, "LDA": 3.47}, "lattice_constants_A": {"r²SCAN+rVV10": [5.291, 5.001, 5.04], "PBEsol": [5.272, 4.995, 5.032], "LDA": [5.213, 4.958, 4.991]}, "no_value": {"r²SCAN": "It relaxed to a structure nearer to the tetragonal phase. It ended 0.26 Å rms from the pure tetragonal phase, with 0 atoms over 0.7 Å from its sites, and 18% of the way to the polar phase.", "HSE06": "It relaxed to a structure nearer to the Pbcn phase. It ended 0.09 Å rms from the pure Pbcn phase, with 0 atoms over 0.7 Å from its sites, and 1% of the way to another variant of it."}, "what_explains_them_in_r²SCAN+rVV10": {"volume_per_cation_site_A3": 33.34, "density_g_per_cm3": 6.562, "by_element": {"Ga": {"coordination": 5.2, "bond_A": 1.996, "bader_charge_e": 2.01, "mean_born_charge_e": 3.6, "shift_against_O_pm_per_MV_per_cm": 3.53, "shift_against_O_pm_per_percent_of_strain": -5.14}, "Zr": {"coordination": 6.4, "bond_A": 2.126, "bader_charge_e": 2.69, "mean_born_charge_e": 5.37, "shift_against_O_pm_per_MV_per_cm": 14.33, "shift_against_O_pm_per_percent_of_strain": -27.07}, "Ta": {"coordination": 6.2, "bond_A": 2.025, "bader_charge_e": 3.03, "mean_born_charge_e": 6.24, "shift_against_O_pm_per_MV_per_cm": 7.59, "shift_against_O_pm_per_percent_of_strain": -13.02}, "O": {"coordination": 3.1, "bond_A": 2.096, "bader_charge_e": -1.32, "mean_born_charge_e": -2.63}}, "largest_shear_stress_that_the_held_shape_leaves_GPa": 1.3, "anions'_mean_polar_shift_A": 0.218, "effective_polar_frequency_per_cm": 256, "ions'_part_of_the_permittivity_33": {"linear": 40.8, "between fields of ±1 MV/cm": 255.8}, "with_the_ions_clamped": {"e33_C_per_m2": 0.58, "C33_GPa": 446}, "ions'_part_of_e33_C_per_m2": {"linear": -4.5, "between strains of ±0.5%": -41.59}}}, "tetragonal (P4₂/nmc)": {"mean_static_permittivity": {"r²SCAN+rVV10": 38.6, "r²SCAN": 55.2, "PBEsol": 40.3, "LDA": 36.8, "HSE06": 44.1}, "static_permittivity's_principal_values": {"r²SCAN+rVV10": [18.3, 43.6, 53.8], "r²SCAN": [18.7, 53.4, 93.5], "PBEsol": [19.4, 44.9, 56.7], "LDA": [19.1, 42.6, 48.7], "HSE06": [18.4, 49.7, 64.2]}, "mean_optical_permittivity": {"r²SCAN+rVV10": 5.03, "r²SCAN": 4.96, "PBEsol": 5.5, "LDA": 5.5, "HSE06": 4.62}, "Hill_bulk_and_shear_moduli_GPa": {"r²SCAN+rVV10": [174, 47]}, "gap_eV": {"r²SCAN+rVV10": 4.13, "r²SCAN": 4.28, "PBEsol": 3.63, "LDA": 3.56, "HSE06": 5.5}, "lattice_constants_A": {"r²SCAN+rVV10": [5.235, 5.034, 5.038], "r²SCAN": [5.309, 5.049, 5.044], "PBEsol": [5.218, 5.028, 5.033], "LDA": [5.154, 4.992, 4.995], "HSE06": [5.307, 5.038, 5.031]}, "share_of_Hf_and_Zr_with_eight_bonds_of_those_that_vacancies_allow": {"r²SCAN+rVV10": 0.79, "r²SCAN": 0.5, "PBEsol": 0.79, "LDA": 0.79, "HSE06": 0.46}, "what_explains_them_in_r²SCAN+rVV10": {"volume_per_cation_site_A3": 33.19, "density_g_per_cm3": 6.591, "by_element": {"Ga": {"coordination": 4.4, "bond_A": 1.918, "bader_charge_e": 2.01, "mean_born_charge_e": 3.48, "shift_against_O_pm_per_MV_per_cm": 1.77}, "Zr": {"coordination": 6.3, "bond_A": 2.131, "bader_charge_e": 2.69, "mean_born_charge_e": 5.38, "shift_against_O_pm_per_MV_per_cm": 2.11}, "Ta": {"coordination": 5.9, "bond_A": 2.011, "bader_charge_e": 3.03, "mean_born_charge_e": 6.31, "shift_against_O_pm_per_MV_per_cm": 1.52}, "O": {"coordination": 2.9, "bond_A": 2.084, "bader_charge_e": -1.32, "mean_born_charge_e": -2.63}}, "largest_shear_stress_that_the_held_shape_leaves_GPa": 1.4, "anions'_mean_tetragonal_shift_along_a_b_c_A": [0.35, 0.01, 0.01], "effective_polar_frequency_per_cm": 234, "ions'_part_of_the_permittivity_33": {"linear": 47.0, "between fields of ±1 MV/cm": 47.7}}}, "monoclinic (P2₁/c)": {"mean_static_permittivity": {"r²SCAN+rVV10": 20.7, "r²SCAN": 21.2, "PBEsol": 21.7, "LDA": 20.5, "HSE06": 20.3}, "static_permittivity's_principal_values": {"r²SCAN+rVV10": [17.2, 21.4, 23.5], "r²SCAN": [17.7, 21.7, 24.0], "PBEsol": [18.2, 22.4, 24.5], "LDA": [17.1, 21.3, 23.0], "HSE06": [17.3, 20.9, 22.9]}, "mean_optical_permittivity": {"r²SCAN+rVV10": 4.9, "r²SCAN": 4.87, "PBEsol": 5.35, "LDA": 5.35, "HSE06": 4.53}, "Hill_bulk_and_shear_moduli_GPa": {"r²SCAN+rVV10": [201, 82]}, "gap_eV": {"r²SCAN+rVV10": 3.78, "r²SCAN": 3.85, "PBEsol": 3.22, "LDA": 3.18, "HSE06": 5.0}, "lattice_constants_A": {"r²SCAN+rVV10": [5.316, 5.086, 5.117], "r²SCAN": [5.34, 5.102, 5.121], "PBEsol": [5.298, 5.079, 5.121], "LDA": [5.24, 5.037, 5.092], "HSE06": [5.325, 5.096, 5.106]}, "what_explains_them_in_r²SCAN+rVV10": {"angles_deg": [90.0, 90.0, 98.4], "volume_per_cation_site_A3": 34.21, "density_g_per_cm3": 6.395, "by_element": {"Ga": {"coordination": 5.3, "bond_A": 1.991, "bader_charge_e": 2.02, "mean_born_charge_e": 3.64, "shift_against_O_pm_per_MV_per_cm": 0.86}, "Zr": {"coordination": 6.5, "bond_A": 2.13, "bader_charge_e": 2.68, "mean_born_charge_e": 5.3, "shift_against_O_pm_per_MV_per_cm": 0.59}, "Ta": {"coordination": 6.4, "bond_A": 2.03, "bader_charge_e": 3.03, "mean_born_charge_e": 6.24, "shift_against_O_pm_per_MV_per_cm": 0.53}, "O": {"coordination": 3.2, "bond_A": 2.102, "bader_charge_e": -1.32, "mean_born_charge_e": -2.61}}, "largest_shear_stress_that_the_held_shape_leaves_GPa": 0.8, "effective_polar_frequency_per_cm": 337, "ions'_part_of_the_permittivity_33": {"linear": 16.4, "between fields of ±1 MV/cm": 16.4}}}}, "changes": {"from": "ZrO2, stress-free", "the polar phase's mean static permittivity": {"r²SCAN+rVV10": 8.2, "PBEsol": 3.8, "LDA": 2.5, "methods_agree_on_the_sign": "yes"}, "the polar phase's e33, in C/m²": {"r²SCAN+rVV10": -2.26, "PBEsol": -0.74, "LDA": -0.35, "methods_agree_on_the_sign": "yes"}, "the polar phase's d33 with its plane clamped, in pm/V": {"r²SCAN+rVV10": -8.12, "PBEsol": -2.31, "LDA": -0.96, "methods_agree_on_the_sign": "yes"}, "the tetragonal phase's mean static permittivity": {"r²SCAN+rVV10": -10.1, "r²SCAN": -1.6, "PBEsol": -11.2, "LDA": -3.4, "HSE06": -8.2, "methods_agree_on_the_sign": "yes"}, "the monoclinic phase's mean static permittivity": {"r²SCAN+rVV10": 0.9, "r²SCAN": 1.1, "PBEsol": 1.1, "LDA": 1.0, "HSE06": 1.1, "methods_agree_on_the_sign": "yes"}}, "r²SCAN+rVV10_structure_of_the_polar_phase": {"cell_A": [[10.582, 0.0, 0.0], [0.0, 10.002, 0.0], [0.0, 0.0, 10.081]], "fractional_positions": {"Ga": "0.9764 0.0038 0.9927; 0.5147 0.7387 0.7340; 0.4702 0.5056 0.4965; 0.2238 0.2414 0.9931", "Zr": "0.9858 0.9905 0.5018; 0.0100 0.7637 0.7542; 0.0142 0.7655 0.2456; 0.9891 0.4933 0.9969; 0.9932 0.4941 0.4976; 0.0151 0.2529 0.7535; 0.0200 0.2488 0.2426; 0.7563 0.9882 0.7496; 0.7667 0.9950 0.2467; 0.7306 0.7571 0.9952; 0.7326 0.7534 0.4986; 0.7718 0.4977 0.2512; 0.7329 0.2573 0.0087; 0.7403 0.2589 0.5023; 0.4894 0.9967 0.9908; 0.4866 0.9856 0.5107; 0.5124 0.7582 0.2527; 0.4860 0.4942 0.0013; 0.5146 0.2591 0.7507; 0.2607 0.9924 0.7583; 0.2705 0.0004 0.2432; 0.2366 0.7599 0.0050; 0.2372 0.7581 0.5054; 0.2396 0.2547 0.5040", "Ta": "0.7709 0.4909 0.7485; 0.5179 0.2648 0.2621; 0.2675 0.4927 0.7553; 0.2664 0.4870 0.2507", "O": "0.8492 0.8496 0.8644; 0.8858 0.8545 0.6205; 0.8603 0.8581 0.3702; 0.8986 0.8707 0.1153; 0.9291 0.5896 0.8201; 0.8168 0.5879 0.5830; 0.9322 0.6000 0.3298; 0.8208 0.5971 0.0758; 0.8542 0.3595 0.8714; 0.8990 0.3620 0.6255; 0.8631 0.3619 0.3758; 0.8970 0.3627 0.1236; 0.9258 0.0910 0.8290; 0.8209 0.0952 0.5819; 0.9294 0.0964 0.3321; 0.8249 0.1021 0.0819; 0.5940 0.8648 0.8636; 0.6372 0.8866 0.6187; 0.6114 0.8973 0.3709; 0.6435 0.8958 0.1166; 0.6800 0.6321 0.8243; 0.5654 0.6465 0.5723; 0.6792 0.6574 0.3236; 0.5675 0.6556 0.0782; 0.6081 0.3850 0.8845; 0.6597 0.3784 0.6462; 0.5956 0.3905 0.3952; 0.6436 0.3909 0.1390; 0.6677 0.1362 0.8509; 0.5749 0.1518 0.5831; 0.6817 0.1682 0.3228; 0.5666 0.1612 0.0954; 0.3467 0.8727 0.8888; 0.3891 0.8479 0.6371; 0.3632 0.8643 0.3787; 0.3982 0.8665 0.1268; 0.4239 0.5971 0.8240; 0.3123 0.5895 0.5847; 0.4234 0.5934 0.3309; 0.3174 0.5925 0.0891; 0.3495 0.3631 0.8829; 0.3972 0.3694 0.6271; 0.3554 0.3602 0.3727; 0.4082 0.3717 0.1448; 0.4282 0.0963 0.8214; 0.3220 0.0903 0.5781; 0.4362 0.1110 0.3333; 0.3227 0.1061 0.0734; 0.0980 0.8916 0.8904; 0.1359 0.8921 0.6324; 0.1114 0.8857 0.3820; 0.1545 0.8783 0.1404; 0.1816 0.6494 0.8217; 0.0670 0.6602 0.5751; 0.1850 0.6427 0.3245; 0.0696 0.6523 0.0751; 0.1111 0.3987 0.8687; 0.1496 0.3960 0.6280; 0.1165 0.3940 0.3676; 0.1606 0.3785 0.1226; 0.1807 0.1611 0.8265; 0.0715 0.1580 0.5775; 0.1806 0.1529 0.3324; 0.0719 0.1436 0.0740"}}, "notes_on_the_results": {"doubts": ["The polar phase's ions don't respond linearly to fields of ±1 MV/cm in r²SCAN+rVV10, so its linear values may hold only for much smaller ones.", "The polar phase's ions don't respond linearly to strains of ±0.5% in r²SCAN+rVV10, so its linear values may hold only for much smaller ones.", "The methods disagree widely on the polar phase's e33, in C/m²: from -3.92 to -2.13.", "In every method the tetragonal cell has distorted with the cell's own period, and only 46 to 79% of the Hf and Zr that could have eight bonds keep them. That can halve its permittivity."]}, "run_times": ["one phase's search with PET-MAD, and its r²SCAN+rVV10 relaxations in our DFT code, 6 runs (96 atoms): 269 to 633 s each on 8 vCPUs (AMD EPYC).", "r²SCAN+rVV10 relaxations and responses to fields and strains, for 3 phases, in our DFT code (96 atoms): 3,602 s on 16 vCPUs (AMD EPYC).", "the phases relaxed again in r²SCAN, in our DFT code, with steps from PET-MAD (96 atoms): 348 s on 8 vCPUs (AMD EPYC).", "r²SCAN relaxations and responses to fields and strains, for 2 phases, in our DFT code (96 atoms): 1,118 s on 16 vCPUs (AMD EPYC).", "the phases relaxed again in PBEsol, in our DFT code, with steps from PET-MAD (96 atoms): 179 s on 8 vCPUs (AMD EPYC).", "PBEsol relaxations and responses to fields and strains, for 3 phases, in our DFT code (96 atoms): 1,215 s on 16 vCPUs (AMD EPYC).", "the phases relaxed again in LDA, in our DFT code, with steps from PET-MAD (96 atoms): 187 s on 8 vCPUs (AMD EPYC).", "LDA relaxations and responses to fields and strains, for 3 phases, in our DFT code (96 atoms): 1,177 s on 16 vCPUs (AMD EPYC).", "HSE06 relaxations and responses to fields and strains, for 3 phases, in our DFT code (96 atoms): 453 s on one H200."]}